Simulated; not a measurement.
{"formula": "Mg2NiIn2", "space_group": "I4_1/amd", "property": "Bader charges", "method": {"name": "r²SCAN, with Bader's analysis of the density", "program": "our DFT code", "known_error": "In our tests on over 100 crystals, our DFT code's and VASP's mean charges of an element differed by 0.01 e in the median, and by about 0.3 e at most, in perchlorates, where our DFT code's match a calculation with all the electrons."}, "notes": ["A Bader charge is not an oxidation state: in a salt it's usually smaller, and in an alloy it also counts how the atoms share the space.", "Our own script averages the atoms' charges, and gives any maximum of the density on a bond between two like atoms of a non-metal or metalloid to those atoms.", "Electrons between the atoms, as in an electride, count as an atom's unless the density has a maximum there."], "values": {"mean_charges_e": {"Mg": 1.46, "Ni": -1.29, "In": -0.82}, "mean_basin_volumes_Å3": {"Mg": 7.5, "Ni": 22.2, "In": 32.4}}, "structure": {"origin_choice": 2, "cell": {"a": 4.367, "c": 21.392}, "sites": [["Mg", "8e", 0, 0.25, 0.1955], ["Ni", "4a", 0, 0.75, 0.125], ["In", "8e", 0, 0.25, 0.0571]], "relaxed_in": "r²SCAN", "starting_structure": "a calculated one from the Alexandria database"}, "ground_state": {"method": "r²SCAN", "program": "our DFT code", "energy_above_hull_meV_per_atom": 63, "magnetic_order": "none"}, "run_times": {"this_property": ["Our DFT code, r²SCAN single point with Bader charges (10 atoms, 512 k-points): 49 s on 4 vCPUs (Intel Xeon)."]}}